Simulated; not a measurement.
{"formula": "KEu2I5", "space_group": "P2_1/c", "property": "phonon spectrum", "method": {"name": "harmonic phonons by finite displacements in r²SCAN+rVV10", "program": "The DFT code for the forces and phonopy 4.13 for the interpolation, with our own scripts for the force constants and sums", "known_error": "In our tests of r²SCAN on magnetic insulators, mostly with a U, the highest optical frequency at Γ, without any longitudinal shift, was typically 1% from the measured one and at worst 35% (17 crystals), and the entropy, which lacks the spins' part, up to 22% too low (4)."}, "notes": ["The force constants are from frozen waves at 8 distinct wavevectors, on a superlattice that is at least 17 Å across.", "The LO–TO splitting is from Born charges and ε∞ found by perturbation theory with PBEsol+U, on the crystal as relaxed in PBEsol+U, with a U of 8.8 eV on Eu, so the longitudinal modes and the highest frequency are less sure than the rest.", "The optical frequencies at Γ are without the shift of the longitudinal modes.", "The sums over the modes are given whether or not the crystal survives to each temperature, and leave out anharmonicity, thermal expansion and the spins' part.", "An instability between the calculated wavevectors could be missed, as could a weak one to a uniform strain.", "The Debye temperature is that of a Debye spectrum with the same mean frequency, and can lie far from the usual one, which rests on the sound waves.", "The dispersion's lines are in the reciprocal axes of the conventional cell, and run from Γ up to the wave that doubles the primitive cell. A point with * is interpolated, which is least sure for the lowest branches, and can make a real mode imaginary. At ζ = 0 the longitudinal modes have their shift for that direction. Only the lowest and the highest modes are listed, and … stands for the rest.", "Wavevectors q are in the reciprocal axes of the conventional cell.", "The values leave out spin–orbit coupling.", "The remaining notes are on the crystal's structure and ground state.", "r²SCAN can make the volume of a compound of divalent Eu 5% too small.", "r²SCAN puts europium's filled 4f states too high, so the real gap may be much wider than r²SCAN's.", "With spin–orbit coupling a gap in r²SCAN+rVV10 is usually too narrow, so it needn't be nearer the real one than the gap without.", "r²SCAN+rVV10 can choose the wrong magnetic order, or give one to a crystal that really has none."], "caution": "The crystal's structure or ground state is in some doubt; see the notes after the results.", "structure": {"cell": {"a": 9.832, "b": 8.87, "c": 14.114, "beta": 89.97}, "sites": [["K", "4e", 0.0055, 0.0461, 0.1709], ["Eu", "4e", 0.2494, 0.5768, 0.0057], ["Eu", "4e", 0.4972, 0.5267, 0.32], ["I", "4e", 0.0407, 0.1744, 0.4119], ["I", "4e", 0.2652, 0.6901, 0.7817], ["I", "4e", 0.2762, 0.1662, 0.6824], ["I", "4e", 0.2783, 0.5401, 0.5019], ["I", "4e", 0.4578, 0.1634, 0.402]], "relaxed_in": "r²SCAN+rVV10", "starting_structure": "a calculated one from the Materials Project"}, "values": {"has_imaginary_modes": false, "highest_frequency_cm-1": 132, "optical_frequencies_at_gamma_cm-1": [26, 32, 32, 33, 33, 36, 36, 36, 41, 43, 46, 46, 46, 46, 48, 48, 50, 50, 51, 51, 52, 53, 54, 54, 54, 56, 57, 59, 60, 60, 61, 61, 64, 65, 65, 67, 67, 67, 67, 70, 70, 70, 71, 72, 72, 73, 74, 76, 76, 79, 79, 82, 82, 83, 83, 83, 84, 85, 86, 87, 87, 89, 90, 90, 92, 92, 93, 94, 94, 95, 95, 98, 99, 101, 102, 102, 102, 103, 104, 105, 106, 106, 108, 109, 110, 113, 114, 114, 115, 117, 118, 119, 119], "highest_longitudinal_frequency_at_gamma_cm-1": 132, "frequencies_at_zone_boundary_cm-1": {"q = (0, 0, 1/2)": [17, 17, 18, 18, 27, 27, 32, 32, 37, 37, 41, 41, 43, 43, 44, 44, 47, 47, 50, 50, 50, 50, 52, 52, 53, 53, 54, 54, 56, 56, 60, 60, 61, 61, 63, 63, 64, 64, 68, 68, 69, 69, 70, 70, 71, 71, 72, 72, 74, 74, 77, 77, 77, 77, 79, 79, 84, 84, 85, 85, 86, 86, 88, 88, 90, 90, 92, 92, 93, 93, 95, 95, 96, 96, 99, 99, 101, 101, 102, 102, 103, 103, 105, 105, 109, 109, 112, 112, 112, 112, 116, 116, 118, 118, 122, 122], "q = (1/2, 0, 0)": [20, 22, 25, 26, 30, 31, 32, 34, 35, 35, 38, 40, 42, 43, 45, 45, 47, 47, 49, 50, 50, 53, 53, 54, 54, 56, 56, 56, 58, 59, 59, 61, 62, 62, 63, 63, 64, 65, 65, 66, 67, 68, 68, 70, 71, 72, 73, 73, 73, 73, 74, 75, 77, 78, 79, 82, 82, 82, 82, 85, 85, 85, 87, 87, 89, 89, 92, 92, 93, 94, 95, 95, 96, 97, 98, 99, 99, 100, 101, 101, 102, 102, 106, 106, 107, 107, 109, 110, 110, 111, 113, 115, 121, 124, 126, 131], "q = (1/2, 0, 1/2)": [21, 21, 25, 25, 27, 27, 31, 31, 36, 36, 41, 41, 45, 45, 47, 47, 49, 49, 50, 50, 52, 52, 52, 52, 55, 55, 55, 55, 57, 57, 59, 59, 61, 61, 62, 62, 63, 63, 67, 67, 68, 68, 70, 70, 71, 71, 72, 72, 73, 73, 75, 75, 77, 77, 79, 79, 82, 82, 84, 84, 86, 86, 89, 89, 90, 90, 91, 91, 94, 94, 96, 96, 97, 97, 98, 98, 100, 100, 101, 101, 103, 103, 105, 105, 107, 107, 108, 108, 110, 110, 113, 113, 125, 125, 126, 126], "q = (1/2, 1/2, 1/2)": [23, 23, 32, 32, 33, 33, 34, 34, 37, 37, 38, 38, 40, 40, 40, 40, 45, 45, 46, 46, 48, 48, 51, 51, 53, 53, 54, 54, 57, 57, 59, 59, 61, 61, 63, 63, 66, 66, 67, 67, 69, 69, 71, 71, 72, 72, 74, 74, 74, 74, 78, 78, 79, 79, 81, 81, 83, 83, 84, 84, 86, 86, 88, 88, 90, 90, 91, 91, 92, 92, 92, 92, 96, 96, 97, 97, 98, 98, 102, 102, 103, 103, 106, 106, 109, 109, 109, 109, 112, 112, 114, 114, 122, 122, 124, 124], "q = (1/2, 1/2, 0)": [24, 24, 31, 31, 31, 31, 35, 35, 36, 36, 39, 39, 41, 41, 42, 42, 44, 44, 46, 46, 48, 48, 51, 51, 53, 53, 54, 54, 57, 57, 59, 59, 61, 61, 62, 62, 65, 65, 66, 66, 68, 68, 73, 73, 73, 73, 75, 75, 75, 75, 77, 77, 79, 79, 81, 81, 81, 81, 85, 85, 87, 87, 87, 87, 90, 90, 91, 91, 94, 94, 95, 95, 96, 96, 97, 97, 98, 98, 101, 101, 105, 105, 106, 106, 108, 108, 108, 108, 111, 111, 114, 114, 122, 122, 124, 124], "q = (0, 1/2, 0)": [26, 26, 29, 29, 29, 29, 34, 34, 38, 38, 39, 39, 41, 41, 44, 44, 44, 44, 45, 45, 48, 48, 49, 49, 51, 51, 54, 54, 55, 55, 58, 58, 60, 60, 63, 63, 64, 64, 65, 65, 68, 68, 70, 70, 73, 73, 75, 75, 75, 75, 79, 79, 79, 79, 80, 80, 82, 82, 85, 85, 86, 86, 87, 87, 89, 89, 92, 92, 93, 93, 95, 95, 98, 98, 99, 99, 101, 101, 101, 101, 105, 105, 108, 108, 110, 110, 111, 111, 114, 114, 114, 114, 118, 118, 121, 121], "q = (0, 1/2, 1/2)": [28, 28, 28, 28, 31, 31, 33, 33, 34, 34, 37, 37, 43, 43, 44, 44, 45, 45, 46, 46, 50, 50, 50, 50, 52, 52, 52, 52, 56, 56, 59, 59, 60, 60, 61, 61, 64, 64, 65, 65, 69, 69, 70, 70, 71, 71, 73, 73, 76, 76, 76, 76, 78, 78, 82, 82, 83, 83, 86, 86, 87, 87, 88, 88, 90, 90, 92, 92, 94, 94, 94, 94, 98, 98, 98, 98, 101, 101, 103, 103, 104, 104, 106, 106, 107, 107, 111, 111, 113, 113, 117, 117, 119, 119, 121, 121]}, "dispersion_cm-1": {"(ζ, 0, 0)": {"ζ = 0": [0, 0, 0, 26, 31, 32, 33, 33, 36, 36, 36, 41, 43, 46, 46, 46, 47, 47, "…", 117, 118, 119, 119, 132], "ζ = 1/4*": [12, 14, 21, 25, 29, 32, 33, 34, 35, 36, 37, 39, 43, 44, 45, "…", 116, 120, 122, 123, 132], "ζ = 1/2": [20, 22, 25, 26, 30, 31, 32, 34, 35, 35, 38, 40, 42, 43, 45, "…", 115, 121, 124, 126, 131]}, "(0, ζ, 0)": {"ζ = 0": [0, 0, 0, 26, 31, 32, 33, 34, 36, 36, 36, 41, 43, 46, 46, 46, 46, 47, "…", 115, 117, 118, 119, 128], "ζ = 1/4*": [14, 15, 24, 27, 31, 31, 33, 34, 37, 38, 38, 39, 42, 43, 44, 44, "…", 116, 116, 118, 119, 126], "ζ = 1/2": [26, 26, 29, 29, 29, 29, 34, 34, 38, 38, 39, 39, 41, 41, 44, 44, 44, 44, 45, 45, 48, 48, 49, 49, 51, 51, 54, 54, 55, 55, "…", 111, 111, 114, 114, 115, 115, 118, 118, 121, 121]}, "(0, 0, ζ)": {"ζ = 0": [0, 0, 0, 26, 31, 32, 33, 33, 36, 36, 36, 41, 43, 46, 46, 46, 46, 47, "…", 117, 118, 119, 119, 124], "ζ = 1/4*": [9, 9, 14, 24, 26, 30, 34, 34, 35, 38, 40, 40, 42, 43, 45, "…", 116, 118, 119, 121, 124], "ζ = 1/2": [17, 17, 18, 18, 27, 27, 32, 32, 37, 37, 41, 41, 43, 43, 44, 44, 47, 47, 50, 50, 50, 50, 52, 52, 53, 53, 54, 54, 56, 56, "…", 112, 112, 112, 112, 116, 116, 118, 118, 122, 122]}}, "density_of_states": {"bin_width_cm-1": 10, "percent_of_modes": [0, 1, 4, 7, 10, 11, 11, 12, 12, 12, 11, 6, 3, 0]}, "mean_frequency_cm-1": 74, "mean_frequency_by_element_cm-1": {"K": 84, "Eu": 73, "I": 72}, "debye_temperature_of_the_mean_frequency_K": 142, "widest_gap_cm-1": 0, "zero_point_energy_meV_per_atom": 13.7, "vibrational_free_energy_meV_per_atom": {"50 K": 11, "100 K": 1, "200 K": -36, "298 K": -85, "600 K": -281, "1000 K": -601}, "vibrational_entropy_J_per_K_mol_atoms": {"50 K": 12.7, "100 K": 26.7, "200 K": 43.1, "298 K": 52.9, "600 K": 70.2, "1000 K": 82.9}, "isochoric_heat_capacity_J_per_K_mol_atoms": {"50 K": 17.2, "100 K": 22.5, "200 K": 24.3, "298 K": 24.6, "600 K": 24.9, "1000 K": 24.9}, "isochoric_specific_heat_at_298_K_J_per_g_K": 0.202, "mean_on_site_force_constant_N_per_m": {"K": 18, "Eu": 55, "I": 44}, "rms_displacement_along_one_axis_at_298_K_Å": {"K": 0.202, "Eu": 0.135, "I": 0.145}, "rms_displacement_along_one_axis_at_0_K_Å": {"K": 0.076, "Eu": 0.043, "I": 0.047}, "rms_displacement_by_axis_at_298_K_Å": {"K": {"a": 0.184, "b": 0.194, "c": 0.226}, "Eu": {"a": 0.132, "b": 0.136, "c": 0.138}, "I": {"a": 0.144, "b": 0.14, "c": 0.151}}}, "ground_state": {"method": "r²SCAN+rVV10", "program": "dft", "energy_above_hull_meV_per_atom": 0, "magnetic_order": "ferromagnetic", "kind_of_order_is_decided_in_this_method": false}, "notes_on_the_results": {"notes": ["The zone's boundary is listed only where a wave doubles the cell. The softest mode there has 63% of its kinetic energy on I and 33% on Eu, and moves the atoms mostly along a.", "The spectrum has no gap wider than 6 cm⁻¹.", "The forces are those of its calculated ferromagnetic order at 0 K.", "The remaining notes are on the crystal's structure and ground state.", "The magnetic order is undecided, since the lowest states are too close to rank with confidence.", "The gap depends on the order: in r²SCAN+rVV10 and on the same k-points, another state, with opposed spins and no net moment, has a gap that is 0.06 eV wider.", "The ground state's band edges weren't searched for again with spin–orbit coupling, so its gap with that may be too wide."]}, "run_times": {"this_property": ["r²SCAN+rVV10 single point, 217 runs (spin-polarised): from 2.0 min (32 atoms, 32 k-points) to 19 min (64 atoms, 16 k-points) on 16 vCPUs (Intel Xeon), summing to 27 h.", "PBEsol+U single point (32 atoms, 8 k-points, spin-polarised): 2.2 min on 4 vCPUs (Intel Xeon).", "PBEsol+U relaxation, 2 runs (32 atoms, spin-polarised): 42 s (8 k-points, 5 steps) and 61 s (36 k-points, 2 steps) on 16 vCPUs (Intel Xeon).", "PBEsol+U single point with band energies, 6 runs (32 atoms, 36 k-points, spin-polarised): from 69 s (bands at 15 k-points) to 2.1 min (bands at 33 k-points) on 16 vCPUs (Intel Xeon), summing to 8.7 min.", "PBEsol+U DFPT permittivity and Born charges with their ground state (32 atoms, 8 k-points, further k-points of its own for the field's response, spin-polarised): 5.2 min on 16 vCPUs (Intel Xeon).", "phonopy, phonon spectrum and thermal properties from given force constants (32 atoms): 8 s on 4 vCPUs (AMD EPYC).", "phonopy, phonon density of states from given force constants (32 atoms): 3 s on 4 vCPUs (AMD EPYC).", "phonopy, phonon dispersion from given force constants (32 atoms): 2 s on 4 vCPUs (AMD EPYC).", "Together these used 431 vCPU-hours."]}}